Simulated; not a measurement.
{"formula": "Rb2NaNbOF5", "space_group": "I4mm", "property": "refractive index and optical absorption", "method": {"name": "r²SCAN by independent particles, moved to HSE06's gap, without excitons, local fields, phonons or spin–orbit coupling", "program": "dft", "known_error": "We have no test on magnets, and in our tests on 54 other crystals with direct gaps over 1.2 eV, it missed the refractive index measured below the gap by 3% on average."}, "notes": ["In a magnet one shift for all transitions is crude, and those within an ion's own shell, which colour many such crystals, are missing.", "The onsets share the error of HSE06's gap. In our one test on a magnet of a 4d or 5d metal HSE06's gap was about 2 eV wider than the measured one, and in 44 magnetic insulators of 3d metals it missed by 0.7 eV on average.", "The remaining notes are on the crystal's structure and ground state.", "r²SCAN can choose the wrong magnetic order, or give one to a crystal that really has none."], "caution": "Some of these results are doubtful; see the notes after them.", "values": {"refractive_index_at_long_wavelengths": 1.54, "electronic_permittivity": 2.36, "refractive_index_at_589_nm": 1.55, "refractive_index_at_589_nm_by_polarisation": {"across c": 1.51, "along c": 1.62}, "birefringence_at_long_wavelengths": 0.106, "birefringence_at_589_nm": 0.113, "abbe_number": 65, "onset_of_direct_absorption_at_1_per_μm_eV": 3.71, "onset_above_band_gap_eV": 0.46, "onset_of_direct_absorption_at_10_per_μm_eV": 7.69, "direct_absorption_at_589_nm_per_μm": 0, "efficiency_of_an_ideal_solar_cell_0.5_μm_thick_by_direct_absorption_percent": 0.4}, "structure": {"cell": {"a": 6.135, "c": 8.543}, "sites": [["Rb", "4b", 0, 0.5, 0], ["Na", "2a", 0, 0, 0.2457], ["Nb", "2a", 0, 0, 0.765], ["O", "2a", 0, 0, 0.9728], ["F", "2a", 0, 0, 0.5152], ["F", "8c", 0.2377, 0.2377, 0.7389]], "relaxed_in": "r²SCAN", "starting_structure": "a calculated one from the Open Quantum Materials Database"}, "ground_state": {"method": "r²SCAN", "program": "dft", "energy_above_hull_meV_per_atom": 5, "magnetic_order": "antiferromagnetic", "kind_of_order_is_decided_in_this_method": false}, "notes_on_the_results": {"notes": ["Every transition is moved up by 1.47 eV, which makes the least direct gap 3.27 eV, as in HSE06. That is also its band gap, to within 0.02 eV.", "The transition across r²SCAN's least direct gap is forbidden or nearly so: its Kane energy 2|p|²/m is under 0.01 eV. No transition at that point up to 3.0 eV higher has a mean Kane energy of 1 eV.", "Direct absorption that is under 1 per μm, but can still matter in a thick piece, begins at the least direct gap of 3.27 eV.", "Some polarisation reaches 1 per μm at 3.71 eV, but from 3.80 to 6.51 eV none does, and only at 7.63 eV do they all. By axis, it is first reached at 3.71 eV across c and 7.63 eV along c. In between, the strongest absorption falls back to 0.00 per μm, at 4.02 eV.", "Up to 10 eV, the mean ε₂, smoothed by 0.1 eV, has peaks of 2.4 at 7.8 eV, 2.0 at 8.4 eV, 0.91 at 9.0 eV and 2.0 at 9.5 eV.", "A weaker band lies below the main absorption, and the onset at 1 per μm may be either's.", "The remaining notes are on the crystal's structure and ground state.", "The magnetic order is undecided, since the lowest states are too close to rank with confidence.", "The gap depends on the order: in r²SCAN and on the same k-points, another state, with a net moment of 1.0 μB per formula unit, has a gap that is 0.06 eV narrower.", "Without a U, the gap in r²SCAN of a compound with moments on an open d shell can be several times too narrow."]}, "run_times": {"this_property": ["HSE06 single point with band energies (20 atoms, 32 k-points, bands at 2 k-points, spin-polarised): 94 s on 16 vCPUs (Intel Xeon).", "r²SCAN single point with independent-particle optics (20 atoms, 108 k-points, 157 bands, k·p interpolation between the k-points, spin-polarised): 1.7 min on 16 vCPUs (Intel Xeon).", "r²SCAN single point with independent-particle optics (20 atoms, 108 k-points, 1 k-point for the optics, 40 empty bands, spin-polarised): 49 s on 16 vCPUs (Intel Xeon).", "Together these used 65 vCPU-minutes."]}}